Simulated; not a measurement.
{"formula": "Cr3Pd12In", "space_group": "P4/mmm", "property": "electric field gradients and quadrupole couplings", "method": {"name": "r²SCAN", "program": "our DFT code", "known_error": "In our tests on 74 crystals, none a known magnet or with a U, 83 quadrupole couplings lay typically 10% from the measured ones, but small ones can be far off, and in four salts with nearly degenerate d orbitals Fe's Mössbauer splittings were mostly 1.6 to 3 times too large."}, "notes": ["The gradients are for atoms at rest. Vzz is the tensor's principal value of largest size. A coupling is the size of eQVzz/h, for the isotope's tabulated quadrupole moment Q (Stone, IAEA, INDC(NDS)-0833, 2021). A site's number counts its element's sites in the structure's order.", "Spin–orbit coupling is left out, which can move the gradients at and beside In. In our tests it moved some heavy elements' by next to nothing, and Bi's in Bi₂Se₃ by over half.", "The gradients are those of the magnetic state, whose order, uneven filling of the orbitals or slight distortion can give a site a gradient or an asymmetry that the structure's symmetry forbids. Where it makes a site's atoms differ, the largest is given. An NQR line leaves out the hyperfine field of that order, which would split it.", "The remaining notes are on the crystal's structure and ground state.", "r²SCAN puts the magnetic metals Cr, Fe and Co too low in energy beside many of their compounds, so one that has been made can seem unstable, most of all where that element is among its competing phases.", "r²SCAN can give a metal moments that are too large, or that the real one lacks, and can choose the wrong order."], "caution": "Some of these results are doubtful; see the notes after them.", "structure": {"cell": {"a": 3.923, "c": 15.642}, "sites": [["Cr", "1a", 0, 0, 0], ["Cr", "2g", 0, 0, 0.2457], ["Pd", "1c", 0.5, 0.5, 0], ["Pd", "1d", 0.5, 0.5, 0.5], ["Pd", "2h", 0.5, 0.5, 0.2454], ["Pd", "4i", 0, 0.5, 0.1229], ["Pd", "4i", 0, 0.5, 0.3687], ["In", "1b", 0, 0, 0.5]], "relaxed_in": "r²SCAN", "starting_structure": "a calculated one from the Alexandria database"}, "values": {"sites": {"Cr1": {"Vzz_1e21_V_per_m2": null}, "Cr2": {"Vzz_1e21_V_per_m2": 0.38, "asymmetry": 0.0, "isotope": "53Cr", "quadrupole_coupling_size_MHz": 1.38, "highest_NQR_line_MHz": 0.69}, "Pd1": {"Vzz_1e21_V_per_m2": -3.41, "asymmetry": 0.0, "isotope": "105Pd", "quadrupole_coupling_size_MHz": 54.5, "highest_NQR_line_MHz": 16.3}, "Pd2": {"Vzz_1e21_V_per_m2": -5.6, "asymmetry": 0.0, "isotope": "105Pd", "quadrupole_coupling_size_MHz": 89.4, "highest_NQR_line_MHz": 26.8}, "Pd3": {"Vzz_1e21_V_per_m2": -4.1, "asymmetry": 0.0, "isotope": "105Pd", "quadrupole_coupling_size_MHz": 65.5, "highest_NQR_line_MHz": 19.6}, "Pd4": {"Vzz_1e21_V_per_m2": -4.06, "asymmetry": 0.17, "isotope": "105Pd", "quadrupole_coupling_size_MHz": 64.7, "highest_NQR_line_MHz": 19.3}, "Pd5": {"Vzz_1e21_V_per_m2": -4.36, "asymmetry": 0.29, "isotope": "105Pd", "quadrupole_coupling_size_MHz": 69.6, "highest_NQR_line_MHz": 20.5}, "In": {"Vzz_1e21_V_per_m2": 0.41, "asymmetry": 0.0, "Vzz_axis": "along c", "isotope": "115In", "quadrupole_coupling_size_MHz": 7.57, "highest_NQR_line_MHz": 1.26}}}, "ground_state": {"method": "r²SCAN", "program": "our DFT code", "energy_above_hull_meV_per_atom": 9, "magnetic_order": "antiferromagnetic"}, "notes_on_the_results": {"notes": ["In 10²¹ V/m², Vzz comes out as +0.02 (asymmetry 0.00) at Cr1. That isn't given as a value, since it changes much with the k-points.", "At In, a coarser mesh of k-points changes the gradient by 5%.", "By Löwdin's projections, In's p orbital along the axis of Vzz holds 0.71 electrons, and the two across it 0.67 each on average. These counts move charge from anions to cations, so they compare only between sites with like neighbours, and to about 0.03 electron. In our tests an imbalance of under 0.2 electron followed the gradient poorly.", "The gradient at Pd1, Pd2, Pd3, Pd4 and Pd5 is what is left of large parts that cancel. In our repeats of gradients over 0.3 × 10²¹ V/m² that passed our other checks, our DFT code's and VASP's sizes differed by over a quarter at 3 of 36 sites of Pd and 12 of 55 of Pt.", "At Cr2, Pd1, Pd2, Pd3, Pd4 and Pd5, a coarser mesh of k-points may change the gradient by up to a quarter, or by 0.04 × 10²¹ V/m² where it is small."]}, "run_times": {"this_property": ["Our DFT code, r²SCAN single point with electric field gradients, 2 runs (32 atoms, spin-polarised): 2.0 min (128 k-points) and 4.0 min (200 k-points) on 16 vCPUs (Intel Xeon).", "Our DFT code, r²SCAN single point (32 atoms, 384 k-points, spin-polarised): 8.7 min on 16 vCPUs (Intel Xeon).", "Together these used 4.0 vCPU-hours."]}}